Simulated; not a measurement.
{"material": "YIn₃ on 6H-SiC(000-1)", "family": "contacts to silicon carbide", "design": {"semiconductor": "6H-SiC", "face": "(000-1)", "contact": "YIn3"}, "name": "YIn₃ on 6H-SiC(000-1)", "semiconductor": "6H-SiC", "semiconductor_face": "(000-1)", "contact": "YIn3", "contact_structure": "relaxed from COD 1539399", "contact_space_group": "Pm-3m", "spin": "none, so any magnetic order is left out", "terminating_element": null, "segregated_element": null, "method": "Periodic cells of alternating semiconductor and contact, each with two interfaces and its own orientation of the contact, which takes the strain. The learned potential PET-MAD chose each cell's endings and arrangement. Our DFT code then relaxed all but the semiconductor's middle in r²SCAN (PAW, 480 eV). A barrier joins r²SCAN's Fermi level to the bulk's HSE06 band edges through the electrostatic potential in that middle, with spin–orbit coupling in the valence edge. It is the named face's, and the interface energy is the mean of that face's and the opposite one's. The interface energy is against the bulk semiconductor and the strained contact, whose strain energy is the learned potential's, at the chemical potentials given, which are in the middle of any range that is left free, and against the pure element for any added atoms. That with no reservoir has each cell at the potentials that favour it least, of those that the two crystals allow. A relaxation has settled once its forces are under 0.12 eV/Å and the next step promises under 0.03 eV, or once they are under 0.35 eV/Å and two steps have gained under 0.03 eV.", "check_against_measurements": {"summary": "This method failed its comparison with measurements on such contacts. Against 8 published barriers of cleanly laid or reacted contacts on bare 6H-SiC, it was 0.39 eV off (root mean square), and 0.18 eV too high on average. Seven more, on oxygen-covered 3C-SiC, were 0.71 eV too low. Over all 15, the difference between two contacts was 0.51 eV off, which is worse than the 0.41 eV of predicting none, and had the right sign in only 12 of 23 pairs that differ by 0.2 eV or more. Most compounds, and interface energies, are unchecked. The calculated gaps are 0.11 to 0.14 eV under the measured ones in Hara's thesis (Kyoto University). So these values are this method's, and aren't known to be a real contact's.", "properties": {}}, "notes": ["with one cell, the barrier is that of the arrangement found, and another search could give a different one", "on this polar face the barrier is rough, as the potential's slope in the semiconductor's middle is followed in a straight line to the face", "every interface is clean and at 0 K; the search lets the outer 3 to 4 Å of each crystal mix, which for a reactive metal can take up most or all of the contact, as that may be only 11 Å thick", "the search is short and can miss the lowest arrangement, and the barriers have no image lowering or band bending", "the k-mesh is shifted to leave out the zone's centre, so states at a band's very edge aren't sampled; a negative barrier means that the Fermi level lies in the band, and its size is rough", "VASP supplied the band edges' small steps from the k-mesh to the true extrema, and the spin–orbit shift", "the search could add or remove outer atoms, so the element that meets the contact needn't be the one that usually ends this face"], "caution": "Some of these results are doubtful; see the notes after them.", "electron_barrier_eV": 2.59, "hole_barrier_eV": 0.32, "hse06_band_gap_eV": 2.91, "interface_energy_J_per_m2": 1.55, "interface_energy_with_no_reservoir_J_per_m2": 1.99, "values_are": "means over the cells", "cells_without_a_result": 0, "barrier_standard_error_eV": 0.27, "barrier_standard_error_is": "from the 0.27 eV by which such a contact's cells usually scatter", "chemical_potentials_against_the_elements_eV": {"Si": -0.36, "C": -0.36, "Y": -1.08, "In": -0.36}, "cells": [{"contact_face": "(111)", "contact_strains_percent": [-5.7, -5.7], "area_angstrom2": 32.8, "formula": "C36In12Si38Y5", "electron_barrier_eV": 2.59, "hole_barrier_eV": 0.32, "interface_energy_J_per_m2": 1.55, "rough_electron_barrier_at_the_opposite_face_eV": 1.03, "k_mesh": [6, 6, 1], "largest_force_eV_per_angstrom": 0.042, "relaxation_settled": true, "thickest_mixed_layer_angstrom": 0.0, "contact_atoms": 17, "contact_atoms_over_3.6_angstrom_from_the_semiconductors": 10, "structure_from_the_learned_potential": {"lattice_angstrom": [[6.153, 0.0, 0.0], [3.077, 5.329, 0.0], [2.431, -0.39, 36.67]], "species": ["In", "Y", "In", "In", "In", "Y", "In", "Si", "Si", "Si", "Si", "C", "C", "C", "C", "Si", "Si", "Si", "Si", "C", "C", "C", "C", "Si", "Si", "Si", "Si", "C", "C", "C", "C", "Si", "Si", "Si", "Si", "C", "C", "C", "C", "Si", "Si", "Si", "Si", "C", "C", "C", "C", "Si", "Si", "Si", "Si", "C", "C", "C", "C", "Si", "Si", "Si", "Si", "C", "C", "C", "C", "Si", "Si", "Si", "Si", "C", "C", "C", "C", "Si", "Si", "Si", "Si", "C", "C", "C", "C", "Si", "Si", "In", "Y", "Y", "In", "In", "In", "In", "In", "Y", "In"], "cartesian_positions_angstrom": [[1.452, 0.837, -15.981], [6.186, 3.569, -15.776], [4.619, 0.917, -15.182], [3.103, 3.542, -15.187], [7.443, 4.297, -12.958], [1.503, 0.872, -12.852], [4.743, 2.749, -12.72], [3.112, 1.8, -10.421], [4.613, 4.401, -10.394], [6.117, 1.797, -10.397], [7.702, 4.448, -10.357], [1.539, 0.891, -9.856], [6.158, 3.557, -9.736], [3.076, 3.552, -9.736], [4.612, 0.892, -9.739], [1.539, 0.891, -7.9], [3.08, 3.552, -7.857], [4.614, 0.894, -7.859], [6.153, 3.554, -7.855], [0.006, 0.005, -7.26], [3.071, 0.006, -7.258], [1.54, 2.659, -7.257], [4.616, 2.666, -7.244], [0.005, 0.004, -5.353], [1.54, 2.661, -5.351], [6.151, 5.333, -5.352], [4.616, 2.666, -5.346], [4.616, 0.888, -4.725], [6.156, 3.554, -4.725], [1.539, 0.889, -4.719], [3.077, 3.554, -4.725], [4.615, 0.888, -2.831], [6.153, 3.553, -2.831], [1.538, 0.888, -2.831], [3.077, 3.553, -2.831], [3.077, 1.776, -2.204], [4.615, 4.441, -2.204], [6.153, 1.776, -2.204], [7.692, 4.441, -2.204], [3.077, 1.776, -0.317], [4.615, 4.441, -0.317], [6.153, 1.776, -0.317], [7.692, 4.441, -0.317], [0.0, 0.0, 0.307], [1.538, 2.664, 0.307], [6.153, 5.329, 0.307], [4.615, 2.664, 0.307], [0.0, 0.0, 2.2], [1.538, 2.664, 2.2], [6.153, 5.329, 2.2], [4.615, 2.664, 2.2], [3.077, 1.776, 2.831], [4.615, 4.441, 2.831], [6.153, 1.776, 2.831], [7.692, 4.441, 2.831], [3.078, 1.774, 4.726], [4.615, 4.438, 4.725], [6.152, 1.773, 4.727], [7.692, 4.439, 4.726], [4.613, 0.884, 5.352], [6.154, 3.55, 5.345], [1.539, 0.886, 5.345], [3.077, 3.55, 5.345], [1.536, 0.884, 7.245], [6.152, 3.547, 7.246], [3.08, 3.551, 7.248], [4.614, 0.884, 7.259], [4.617, 2.665, 7.854], [0.005, -0.003, 7.854], [7.692, 2.66, 7.857], [6.143, 5.319, 7.869], [1.573, 2.68, 9.771], [4.594, 2.665, 9.777], [3.07, 5.304, 9.776], [6.154, 5.324, 9.79], [4.612, 0.882, 10.294], [3.085, 3.553, 10.384], [1.532, 0.894, 10.392], [6.16, 3.536, 10.392], [1.38, 1.092, 12.288], [6.261, 3.303, 12.287], [4.739, 0.954, 12.544], [3.084, 3.55, 12.822], [5.89, 5.17, 14.599], [7.371, 2.472, 15.398], [4.383, 2.509, 15.641], [8.988, 5.183, 15.648], [2.73, 1.563, 18.001], [4.328, 4.261, 18.354], [5.838, 1.578, 18.608], [7.342, 4.226, 18.006]]}, "structure_relaxed_in_r2scan": {"lattice_angstrom": [[6.153, 0.0, 0.0], [3.077, 5.329, 0.0], [2.415, -0.394, 36.868]], "species": ["In", "Y", "In", "In", "In", "Y", "In", "Si", "Si", "Si", "Si", "C", "C", "C", "C", "Si", "Si", "Si", "Si", "C", "C", "C", "C", "Si", "Si", "Si", "Si", "C", "C", "C", "C", "Si", "Si", "Si", "Si", "C", "C", "C", "C", "Si", "Si", "Si", "Si", "C", "C", "C", "C", "Si", "Si", "Si", "Si", "C", "C", "C", "C", "Si", "Si", "Si", "Si", "C", "C", "C", "C", "Si", "Si", "Si", "Si", "C", "C", "C", "C", "Si", "Si", "Si", "Si", "C", "C", "C", "C", "Si", "Si", "In", "Y", "Y", "In", "In", "In", "In", "In", "Y", "In"], "cartesian_positions_angstrom": [[1.432, 0.826, -15.962], [6.249, 3.608, -15.819], [4.662, 0.962, -15.149], [3.163, 3.555, -15.15], [7.483, 4.32, -12.962], [1.497, 0.865, -12.768], [4.819, 2.784, -12.741], [3.111, 1.796, -10.444], [4.613, 4.382, -10.389], [6.101, 1.804, -10.389], [7.7, 4.446, -10.368], [1.528, 0.883, -9.871], [6.162, 3.558, -9.723], [3.07, 3.545, -9.739], [4.605, 0.887, -9.74], [1.532, 0.884, -7.901], [3.074, 3.546, -7.862], [4.608, 0.89, -7.862], [6.151, 3.552, -7.851], [-0.001, -0.0, -7.258], [3.065, 0.004, -7.255], [1.536, 2.653, -7.255], [4.612, 2.663, -7.241], [0.0, 0.0, -5.354], [1.537, 2.658, -5.352], [6.147, 5.331, -5.352], [4.612, 2.663, -5.347], [4.613, 0.886, -4.728], [6.153, 3.552, -4.728], [1.535, 0.887, -4.722], [3.073, 3.552, -4.727], [4.615, 0.888, -2.831], [6.153, 3.553, -2.831], [1.538, 0.888, -2.831], [3.077, 3.553, -2.831], [3.077, 1.776, -2.204], [4.615, 4.441, -2.204], [6.153, 1.776, -2.204], [7.692, 4.441, -2.204], [3.077, 1.776, -0.317], [4.615, 4.441, -0.317], [6.153, 1.776, -0.317], [7.692, 4.441, -0.317], [0.0, 0.0, 0.307], [1.538, 2.664, 0.307], [6.153, 5.329, 0.307], [4.615, 2.664, 0.307], [0.0, 0.0, 2.2], [1.538, 2.664, 2.2], [6.153, 5.329, 2.2], [4.615, 2.664, 2.2], [3.077, 1.776, 2.831], [4.615, 4.441, 2.831], [6.153, 1.776, 2.831], [7.692, 4.441, 2.831], [3.077, 1.776, 4.724], [4.615, 4.44, 4.724], [6.152, 1.775, 4.726], [7.692, 4.441, 4.724], [4.612, 0.886, 5.348], [6.154, 3.553, 5.341], [1.539, 0.888, 5.341], [3.076, 3.552, 5.34], [1.536, 0.886, 7.236], [6.151, 3.55, 7.236], [3.08, 3.554, 7.235], [4.614, 0.887, 7.25], [4.617, 2.668, 7.848], [0.005, -0.001, 7.848], [7.692, 2.664, 7.85], [6.143, 5.322, 7.864], [1.568, 2.68, 9.752], [4.59, 2.671, 9.755], [3.071, 5.302, 9.755], [6.148, 5.325, 9.775], [4.61, 0.884, 10.278], [3.079, 3.553, 10.39], [1.528, 0.895, 10.386], [6.155, 3.539, 10.386], [1.395, 1.091, 12.27], [6.261, 3.323, 12.269], [4.7, 0.933, 12.481], [3.094, 3.558, 12.798], [5.881, 5.166, 14.614], [7.396, 2.486, 15.469], [4.385, 2.486, 15.658], [8.968, 5.205, 15.663], [2.752, 1.584, 18.097], [4.348, 4.275, 18.338], [5.85, 1.589, 18.848], [7.372, 4.238, 18.1]]}}], "notes_on_the_results": {"notes": ["at hole barriers under 0.48 eV the Fermi level is inside r²SCAN's own valence band, whose holes may hold the barrier up", "the search could add or remove atoms at the chemical potentials given, as if from a reservoir, and the interface energy includes what that gained; had the two crystals been their only source, with pure elements left over, the same cells would give 1.99 J/m², or less if those elements reacted in turn"]}, "run_times": ["structure search with the learned potential PET-MAD (91 atoms): 507 s on 16 vCPUs (AMD EPYC).", "r²SCAN relaxation in our DFT code (91 atoms): 146 s on 16 vCPUs (Intel Xeon).", "r²SCAN single point in our DFT code (91 atoms): 168 s on 16 vCPUs (AMD EPYC)."]}